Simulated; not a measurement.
{"formula": "Ag2CdSnSe3S", "space_group": "Cm", "property": "Seebeck coefficient against doping and temperature", "of": {"carriers": "holes"}, "method": {"name": "Boltzmann equation at a constant relaxation time, on r²SCAN's bands with spin–orbit coupling and without rVV10", "program": "The DFT code and BoltzTraP2 26.3.1", "known_error": "In our tests on 18 doped crystals with gaps under 1 eV in r²SCAN, it missed 76 measured coefficients by 24 μV/K in the median, and nine in ten by under 100."}, "notes": ["BoltzTraP2 interpolated the bands from 299 k-points that symmetry leaves distinct, and misses further points near the edges by about 2 meV.", "The undoped values hang on the gap, and the coefficient above all on the assumption that electrons and holes have the same relaxation time. At 300 K they hold only for a perfect crystal, since a real one's defects can outnumber so few carriers.", "Each mass is that of one parabolic band with as many holes and the same conductivity or Seebeck coefficient. Those are of the holes alone, and count the undoped crystal's own among them.", "The values without an axis are for grains of all orientations side by side. In so low a symmetry the axes are the conductivity's principal ones, which are found anew at each doping and temperature.", "While one sign of carrier conducts, the coefficient depends on how the relaxation time changes with energy, and not on its length. The second set of values has scattering in proportion to the density of states, which in doped crystals missed measurements by more, nearly always falling short, and sometimes had the wrong sign.", "Doping only moves the Fermi level in the static crystal's bands, which is crude at 10²¹ per cm³. Phonon drag and polarons are left out, and whether the crystal can be so doped or so heated isn't calculated.", "The remaining notes are on the crystal's structure and ground state.", "r²SCAN+rVV10 puts Cu's and Ag's filled d levels too high, so such a compound's gap is typically 0.6 to 1.1 eV too narrow, and can close."], "caution": "Some of these results are doubtful; see the notes after them.", "values": {"net_doping_per_cm3": [1e+18, 1e+19, 1e+20, 1e+21], "seebeck_coefficient_microvolt_per_K": {"300 K": [472, 287, 144, 73], "600 K": [-77, 370, 258, 126], "900 K": [-102, 53, 312, 164]}, "seebeck_coefficient_with_scattering_by_density_of_states_microvolt_per_K": {"300 K": [242, 177, 57, 5], "600 K": [-226, -246, 98, 38], "900 K": [-130, -175, -149, 56]}, "seebeck_coefficient_by_axis_microvolt_per_K": {"best conducting": {"300 K": [455, 268, 125, 77], "600 K": [9, 375, 241, 122], "900 K": [-53, 127, 304, 155]}, "second": {"300 K": [500, 313, 152, 63], "600 K": [-178, 366, 256, 116], "900 K": [-140, -23, 302, 193]}, "third": {"300 K": [540, 376, 218, 76], "600 K": [-100, 360, 312, 146], "900 K": [-125, 17, 344, 155]}}, "conductivity_over_relaxation_time_1e18_per_ohm_m_s": {"300 K": [0.047, 0.45, 3.6, 28], "600 K": [0.21, 0.37, 3.2, 26], "900 K": [1.1, 0.82, 2.8, 24]}, "conductivity_over_relaxation_time_by_axis_1e18_per_ohm_m_s": {"best conducting": {"300 K": [0.099, 0.93, 6.7, 43], "600 K": [0.28, 0.63, 5.4, 40], "900 K": [1.2, 1.1, 4.4, 36]}, "second": {"300 K": [0.031, 0.3, 2.8, 21], "600 K": [0.19, 0.28, 2.5, 19], "900 K": [1.0, 0.72, 2.1, 18]}, "third": {"300 K": [0.011, 0.11, 1.4, 20], "600 K": [0.18, 0.19, 1.7, 18], "900 K": [0.92, 0.68, 1.8, 17]}}, "undoped_seebeck_coefficient_microvolt_per_K": {"300 K": -321, "600 K": -165, "900 K": -113}, "undoped_seebeck_coefficient_with_scattering_by_density_of_states_microvolt_per_K": {"300 K": -410, "600 K": -192, "900 K": -124}, "undoped_seebeck_coefficient_by_axis_microvolt_per_K": {"best conducting": {"300 K": -216, "600 K": -112, "900 K": -69}, "second": {"300 K": -439, "600 K": -216, "900 K": -146}, "third": {"300 K": -349, "600 K": -181, "900 K": -134}}, "undoped_conductivity_over_relaxation_time_1e18_per_ohm_m_s": {"300 K": 0.0085, "600 K": 0.28, "900 K": 1.1}, "undoped_conductivity_over_relaxation_time_by_axis_1e18_per_ohm_m_s": {"best conducting": {"300 K": 0.011, "600 K": 0.33, "900 K": 1.3}, "second": {"300 K": 0.008, "600 K": 0.28, "900 K": 1.1}, "third": {"300 K": 0.0066, "600 K": 0.24, "900 K": 0.97}}, "undoped_carriers_of_each_sign_per_cm3": {"300 K": 2.2e+16, "600 K": 9.6e+17, "900 K": 5e+18}, "fermi_level_below_the_valence_band_top_eV": {"300 K": [-0.07, -0.01, 0.07, 0.22], "600 K": [-0.2, -0.11, 0.02, 0.2], "900 K": [-0.29, -0.22, -0.06, 0.16]}, "conductivity_mass_in_electron_masses": {"300 K": [0.6, 0.63, 0.78, 1.0], "600 K": [0.83, 0.84, 0.89, 1.1], "900 K": [1.0, 1.0, 1.0, 1.2]}, "seebeck_mass_in_electron_masses": {"300 K": [0.88, 0.92, 1.2, 2.5], "600 K": [1.5, 1.5, 1.7, 2.4], "900 K": [1.9, 1.9, 2.0, 2.3]}, "highest_power_factor_over_relaxation_time_1e10_W_per_m_K2_s": {"300 K": 15, "600 K": 41, "900 K": 63}, "doping_at_that_power_factor_per_cm3": {"300 K": 1e+21, "600 K": 1e+21, "900 K": 1e+21}, "seebeck_coefficient_at_that_power_factor_microvolt_per_K": {"300 K": 73, "600 K": 126, "900 K": 164}, "with_a_coefficient_of_at_least_100_microvolt_per_K": {"highest_power_factor_over_relaxation_time_1e10_W_per_m_K2_s": {"300 K": 10}, "doping_at_that_power_factor_per_cm3": {"300 K": 3e+20}, "seebeck_coefficient_at_that_power_factor_microvolt_per_K": {"300 K": 100}}, "gap_of_these_bands_eV": 0.25}, "structure": {"cell": {"a": 8.29, "b": 8.4, "c": 7.368, "beta": 123.9}, "sites": [["Ag", "4b", 0, 0.2329, 0], ["Cd", "2a", 0.4971, 0, 0.4806], ["Sn", "2a", 1.0028, 0, 0.4867], ["Se", "2a", 0.6324, 0, 0.2278], ["Se", "4b", 0.1202, 0.2434, 0.7351], ["S", "2a", 0.1245, 0, 0.253]], "relaxed_in": "r²SCAN+rVV10", "starting_structure": "a calculated one from the Open Quantum Materials Database"}, "ground_state": {"method": "r²SCAN+rVV10", "program": "dft", "energy_above_hull_meV_per_atom": 18, "magnetic_order": "none"}, "notes_on_the_results": {"notes": ["The undoped crystal's own electrons and holes change the coefficient by 10 μV/K or more up to 10¹⁹ per cm³ at 600 K and up to 10²⁰ at 900 K, and the second set's often at heavier doping and lower temperature too. Those values, of which some even have their sign reversed, hang on the gap, and on giving electrons and holes the same relaxation time. r²SCAN usually makes a gap too narrow. HSE06 gives these bands a gap of 0.81 eV.", "The bands have a gap of 0.25 eV, against a gap of 0.28 eV without spin–orbit coupling.", "Within 0.3 eV of their top, the valence bands have maxima at Γ (one valley), at Γ (one valley, 0.09 eV lower) and at the zone-boundary point k = (1, 0, −0.5) (one valley, 0.22 eV lower). Here k is in the reciprocal axes of the conventional cell. Valleys with a barrier of under 15 meV between them count as one.", "The highest power factor is sought among the dopings of 10¹⁷ to 10²¹ per cm³ that give the coefficient the carriers' own sign, and leave the Fermi level within 0.5 eV of the gap. At 300, 600 and 900 K it is still rising at one of those limits. At 300 K its coefficient is under 100 μV/K in size, so the carriers' own conduction of heat would leave a poor thermoelectric."]}, "run_times": {"this_property": ["r²SCAN single point, 2 runs (8 atoms): 12 s (45 k-points) and 30 s (180 k-points) on 4 vCPUs (AMD EPYC).", "r²SCAN single point with band energies (8 atoms, 120 k-points, bands at 172 k-points): 19 s on 16 vCPUs (AMD EPYC).", "r²SCAN single point with band energies (8 atoms, 120 k-points, bands at 5 k-points): 21 s on 4 vCPUs (AMD EPYC).", "r²SCAN+SOC single point with band energies, 4 runs (8 atoms, 100 k-points): from 30 s (bands at 57 k-points) to 57 s (bands at 150 k-points) on 16 vCPUs (AMD EPYC), summing to 2.7 min.", "BoltzTraP2, band interpolation and Boltzmann transport (8 atoms, 10 bands, 299 irreducible k-points): 19 s on 4 vCPUs (AMD EPYC).", "BoltzTraP2, band interpolation and search for valleys (8 atoms, 10 bands, 299 irreducible k-points): 19 s on 4 vCPUs (AMD EPYC).", "Together these used 54 vCPU-minutes."]}}